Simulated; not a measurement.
{"reaction": "WCp2H2 → WCpH2 + Cp", "what": "Loss of Cp from bis(cyclopentadienyl)dihydridotungsten as a radical, in the gas", "ligands": {"Cp": "cyclopentadienyl"}, "about": "Each species is calculated as one uncharged molecule in vacuum, in its lowest form found, whatever its form in a real solid, liquid or vapour. Molecules are chosen to fill series, and some have never been made.", "method": {"program": "The DFT code, in Gaussian basis sets, with all electrons and scalar relativity (X2C).", "structures": "Shapes, conformers and spins were searched with the learned potential OrbMol-v2. The lowest few of each spin were then relaxed in PBE0-D3(BJ), which also gave the harmonic vibrations. That used x2c-TZVPPall on C and H, and the energies' basis on other atoms.", "energies": "Single points on those structures, each with a search for lower electronic states, in x2c-TZVPPall (quadruple zeta from K on) with added diffuse functions, and with no counterpoise correction. Open shells are unrestricted, and so is a singlet where that lowers it. Each species has the spin that is lowest in ωB97M-V, which is the main method. ωB97M(2) is a double hybrid. Its second-order term can fail badly for a partly filled d shell, above all in the first row.", "CCSD(T)": "On restricted Hartree–Fock orbitals, in x2c-TZVPPall, plus MP2's change on going to x2c-QZVPPall with added diffuse functions. Hf to Hg instead have cc-pwCVTZ-PP and cc-pwCVQZ-PP, with core potentials. The valence is correlated, with any shells just under it, and the rest is frozen. It isn't extrapolated to a complete basis.", "thermal_terms": "An ideal gas at 1 bar, of rigid rotors with PBE0-D3(BJ)'s unscaled harmonic vibrations. The entropy of modes under about 100 cm⁻¹ is damped by Grimme's formula. Only one conformer counts, so entropies and free energies of floppy molecules are rough. All the methods share these terms, and the spin–orbit shift.", "charges_and_bond_orders": "Intrinsic charges and spin populations come from the DFT code's own form of intrinsic atomic orbitals, and bond orders are Wiberg–Mayer indices in similar orbitals.", "spin_orbit_coupling": "Its shift is that of self-consistent two-component PBE0, in a triple-zeta basis with spin–orbit core potentials on heavy atoms. A light degenerate radical has its first-order lowering instead, and a free F, Cl or Br atom has its hydride's shift plus that lowering (an atom's from the DFT code's built-in PBE atom)."}, "check_against_measurements": "This reaction counts as unchecked, as the check had too few cases like it. On 30 measured transition metals' bond enthalpies (nearly all to F, Cl or methyl, and none of them to Zr or Hf), ωB97M-V is off by a mean of 18 kJ/mol (4.8%), and passes the marks that were set beforehand.", "check_of_the_search": "Of 139 random reactions that were searched again, with 2.5 times the effort and other random starts, 0 of 263 species and 2 of 32 saddles came out over 4 kJ/mol lower. The largest fall in a barrier was 41 kJ/mol (13%). The reaction enthalpies moved by a mean of 0.1 kJ/mol (0.04%). That leaves out 1 whose repeat hadn't ended.", "doubts": ["Some of these results are doubtful; see the notes after them."], "products_less_reactants": {"enthalpy_at_298_K_kJ_per_mol": {"ωB97M-V": 517.7, "PBE0-D3(BJ)": 524.1, "r²SCAN-D4": 510.0, "ωB97M(2)": 580.7, "CCSD(T)": 551.1}, "agreement": "The 5 values agree on its sign. They span 71 kJ/mol, or 14% of ωB97M-V's.", "its_parts_kJ_per_mol": {"ωB97M-V electronic energy": 547.0, "spin–orbit shift": -5.0, "PBE0-D3(BJ) zero-point energy": -34.0, "heating to 298 K": 9.6}, "PBE0-D3(BJ)_entropy_at_298_K_J_per_mol_K": 265, "ωB97M-V_Gibbs_energy_at_1_bar_kJ_per_mol": {"298 K": 439, "500 K": 385, "700 K": 332}, "D3(BJ)_dispersion's_part_of_PBE0's_value_kJ_per_mol": 20.6}, "the_broken_bond_in_PBE0-D3(BJ)": {"ligand": "Cp", "binds": "by 5 of its 5 possible donor atoms", "distances_Å": {"W–C": [2.216, 2.259, 2.26, 2.33, 2.33]}, "sum_of_those_bonds'_orders": 1.82, "ligand's_intrinsic_charge_e": -0.22, "ligand's_Bader_charge_e": -0.46, "electronic_energy_to_part_the_unrelaxed_fragments_kJ_per_mol": 676, "their_relaxation_afterwards_kJ_per_mol": {"the rest": -101, "the ligand": -21}}, "repeat_with_ωB97M-V's_structures": {"reaction": {"enthalpy_at_298_K_kJ_per_mol": {"ωB97M-V": 517.8, "PBE0-D3(BJ)": 523.4, "r²SCAN-D4": 510.0, "ωB97M(2)": 580.3}, "change_from_the_first_kJ_per_mol": {"ωB97M-V electronic energy": 0.4, "zero-point energy": 0.3}}}, "ceilings_on_the_rate": {"method": "A rough ceiling, as no path was searched: the equilibrium constant, times the rate at which the two products would rejoin if every collision of hard spheres 5 Å across did so, and at most kT/h. A barrier to rejoining, a change of spin or the need to line up makes the real rate lower, perhaps by powers of ten. It's the forward rate alone, in the high-pressure limit, so a small molecule at a reactor's pressure can be far slower, and a surface far faster. The rates aren't checked against measurements, and an error of 10 kJ/mol changes one 8-fold at 300 °C. The methods share their entropies, whose error can be tenfold too, and isn't in the spread.", "200 °C": {"log10_of_the_rate_per_s": {"PBE0-D3(BJ)": -34.3, "r²SCAN-D4": -32.8, "ωB97M(2)": -40.6, "CCSD(T)": -37.3}, "spread_across_methods_in_powers_of_ten": 7.8, "in_ωB97M-V": {"set_by": "the products' parting", "ΔH_kJ_per_mol": 520}}, "300 °C": {"log10_of_the_rate_per_s": {"PBE0-D3(BJ)": -24.3, "r²SCAN-D4": -23.0, "ωB97M(2)": -29.4, "CCSD(T)": -26.7}, "spread_across_methods_in_powers_of_ten": 6.4, "in_ωB97M-V": {"set_by": "the products' parting", "ΔH_kJ_per_mol": 520}}, "400 °C": {"log10_of_the_rate_per_s": {"PBE0-D3(BJ)": -17.2, "r²SCAN-D4": -16.1, "ωB97M(2)": -21.6, "CCSD(T)": -19.3}, "spread_across_methods_in_powers_of_ten": 5.5, "in_ωB97M-V": {"set_by": "the products' parting", "ΔH_kJ_per_mol": 519, "log10_of_the_prefactor_of_exp(−ΔH/RT)_per_s": 23.6}}}, "species": [{"species": "WCp2H2", "name": "bis(cyclopentadienyl)dihydridotungsten", "formula": "C10H12W", "spin": "singlet", "spins_tried": ["singlet", "triplet"], "starts_relaxed": {"by the learned potential": 38, "by DFT, until clearly higher": 2}, "in_PBE0-D3(BJ)": {"bonds_to_the_centre": [{"ligand": "Cp", "count": 2, "binds": "by 5 of its 5 possible donor atoms", "distances_Å": {"W–C": [2.216, 2.259, 2.26, 2.33, 2.33]}, "sum_of_those_bonds'_orders": 1.82, "ligand's_intrinsic_charge_e": -0.22}, {"ligand": "H", "count": 2, "distances_Å": {"W–H": 1.693}, "bond_order": 0.76, "relaxed_force_constant_N_per_m": 229, "ligand's_intrinsic_charge_e": -0.13}], "angles_degrees": {"Cp–W–Cp": [152], "Cp–W–H": [101], "H–W–H": [78]}, "centre's_charge_e": {"intrinsic": 0.7, "Bader": 1.53}, "dipole_moment_D": 1.36, "highest_filled_level_eV": -4.78, "orbital_gap_eV": 4.49, "zero_point_energy_kJ_per_mol": 487.9, "entropy_at_298_K_J_per_mol_K": 390, "strongest_harmonic_infrared_bands_[cm⁻¹,km/mol]": [[779, 34], [828, 71], [1015, 25], [1989, 41], [2004, 69]], "atoms_Å": "W 0.000 0.000 0.000; C -0.547 2.259 -0.166; C -1.721 1.460 -0.118; C -1.719 0.795 1.151; C -0.530 1.168 1.860; C 0.173 2.083 1.030; H -0.239 2.870 -0.998; H -2.497 1.430 -0.864; H -2.502 0.159 1.529; H -0.255 0.880 2.860; H 1.122 2.536 1.263; C 0.582 -1.743 -1.433; C -0.809 -1.774 -1.143; C -0.933 -1.992 0.268; C 0.380 -2.064 0.837; C 1.301 -1.918 -0.235; H 1.015 -1.574 -2.404; H -1.607 -1.724 -1.863; H -1.858 -2.127 0.804; H 0.632 -2.269 1.864; H 2.374 -1.905 -0.142; H 0.541 0.621 -1.479; H 1.623 0.355 0.325"}}, {"species": "WCpH2", "name": "(cyclopentadienyl)dihydridotungsten", "formula": "C5H7W", "spin": "quartet", "⟨S²⟩_in_ωB97M-V": 3.765, "spins_tried": ["doublet", "quartet"], "electronic_energies_of_other_low_spins_over_this_one_kJ_per_mol": {"doublet": {"ωB97M-V": 13.1, "PBE0-D3(BJ)": 6.2, "r²SCAN-D4": 2.6, "ωB97M(2)": -6.3}}, "starts_relaxed": {"by the learned potential": 50, "by DFT, until clearly higher": 2}, "in_PBE0-D3(BJ)": {"bonds_to_the_centre": [{"ligand": "Cp", "count": 1, "binds": "by 5 of its 5 possible donor atoms", "distances_Å": {"W–C": [2.315, 2.315, 2.352, 2.353, 2.363]}, "sum_of_those_bonds'_orders": 1.54, "ligand's_intrinsic_charge_e": -0.26}, {"ligand": "H", "count": 2, "distances_Å": {"W–H": 1.749}, "bond_order": 0.77, "relaxed_force_constant_N_per_m": 198, "ligand's_intrinsic_charge_e": -0.33}], "angles_degrees": {"Cp–W–H": [130, 133], "H–W–H": [97]}, "centre's_charge_e": {"intrinsic": 0.92, "Bader": 1.37}, "centre's_intrinsic_spin_population": 2.98, "dipole_moment_D": 3.78, "highest_filled_level_eV": -5.62, "orbital_gap_eV": 3.54, "zero_point_energy_kJ_per_mol": 248.6, "entropy_at_298_K_J_per_mol_K": 370, "strongest_harmonic_infrared_bands_[cm⁻¹,km/mol]": [[181, 93], [420, 38], [819, 84], [1851, 214], [1906, 372]], "atoms_Å": "W 0.000 0.000 0.000; C -0.359 -0.516 2.228; C -1.631 -0.182 1.701; C -1.912 -1.117 0.676; C -0.865 -2.089 0.645; C 0.093 -1.719 1.604; H 0.162 0.021 3.006; H -2.237 0.665 1.980; H -2.792 -1.124 0.051; H -0.809 -2.937 -0.020; H 1.020 -2.228 1.812; H -0.177 1.671 -0.486; H 1.285 -0.409 -1.111"}}, {"species": "Cp", "name": "cyclopentadienyl radical", "formula": "C5H5", "smiles": "[CH]1C=CC=C1", "spin": "doublet", "⟨S²⟩_in_ωB97M-V": 0.767}], "notes_on_the_results": {"doubts": ["ωB97M-V's reaction energy is 33 kJ/mol below CCSD(T)'s 580 (both electronic), so the main value is unsure.", "The reaction energy by ωB97M(2) lies 57 kJ/mol outside the range of ωB97M-V, PBE0-D3(BJ) and r²SCAN-D4. Either side may be wrong, as where one determinant describes a species badly.", "The methods disagree on the spin of WCpH2: the doublet is lower in ωB97M(2). Every value is for the quartet."]}, "run_times": ["search over shapes, conformers and spins, with the learned potential OrbMol-v2, 3 runs (10 to 23 atoms): 20 to 224 s each on 4 vCPUs (AMD EPYC, Intel Xeon).", "PBE0-D3(BJ) relaxations and vibrations, in the DFT code (23 atoms): 264 s on 16 vCPUs (AMD EPYC).", "single points in four functionals, with PBE0's charges and bond orders, in the DFT code, 2 runs (23 atoms): 144 to 451 s each on 16 vCPUs (AMD EPYC, Intel Xeon).", "PBE0-D3(BJ) relaxations and vibrations, in the DFT code (13 atoms): 651 s on 8 vCPUs (AMD EPYC).", "single points in four functionals, with PBE0's charges and bond orders, in the DFT code, 3 runs (13 atoms): 195 to 377 s each on 8 vCPUs (AMD EPYC, Intel Xeon).", "PBE0-D3(BJ) relaxations and vibrations, in the DFT code (10 atoms): 28 s on 4 vCPUs (AMD EPYC).", "single points in four functionals, with PBE0's charges and bond orders, in the DFT code, 2 runs (10 atoms): 54 to 60 s each on 4 vCPUs (AMD EPYC).", "PBE0 single points without and with spin–orbit coupling, in the DFT code (23 atoms): 25 s on 8 vCPUs (AMD EPYC).", "CCSD(T) in a triple-zeta basis, and MP2 in a quadruple-zeta one, in the DFT code (23 atoms): 39 s on one H200.", "PBE0 single points without and with spin–orbit coupling, in the DFT code, 2 runs (10 to 13 atoms): 14 to 87 s each on 4 vCPUs (AMD EPYC).", "CCSD(T) in a triple-zeta basis, and MP2 in a quadruple-zeta one, in the DFT code (13 atoms): 752 s on 16 vCPUs (AMD EPYC).", "CCSD(T) in a triple-zeta basis, and MP2 in a quadruple-zeta one, in the DFT code (10 atoms): 66 s on 8 vCPUs (AMD EPYC).", "PBE0-D3(BJ) single points of the two unrelaxed fragments, in the DFT code (13 atoms): 39 s on 8 vCPUs (AMD EPYC).", "ωB97M-V relaxation and vibrations, in the DFT code (23 atoms): 365 s on 16 vCPUs (AMD EPYC).", "ωB97M-V relaxation and vibrations, in the DFT code, 2 runs (10 to 13 atoms): 289 to 1,065 s each on 8 vCPUs (AMD EPYC, Intel Xeon)."]}